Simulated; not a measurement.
{"formula": "AuSn", "space_group": "Fm-3m", "property": "phonon-limited electrical resistivity", "method": {"name": "An attempt at harmonic phonons and their coupling to the electrons by linear response in PBEsol, with spin–orbit coupling, and then at the Boltzmann equation, whose result our own script scales to the converged plasma energy", "program": "dft"}, "notes": ["The second relaxation has no spin–orbit coupling.", "It's in PBEsol since we don't run r²SCAN's linear response with spin–orbit coupling."], "caution": "Some of these results are doubtful; see the notes after them.", "structure": {"cell": {"a": 5.692}, "sites": [["Au", "4a", 0, 0, 0], ["Sn", "4b", 0.5, 0.5, 0.5]], "relaxed_in": "r²SCAN", "starting_structure": "a calculated one from the Open Quantum Materials Database"}, "values": {"resistivity_300K_microohm_cm": null}, "ground_state": {"method": "r²SCAN", "program": "dft", "energy_above_hull_meV_per_atom": 43, "magnetic_order": "none"}, "notes_on_the_results": {"notes": ["No value is given. Its phonons are all real on one set of meshes, but weren't settled on earlier ones, and no wider mesh has confirmed them. There were 5 runs, in which the phonons' mesh, the k-points and the Fermi surface's mesh stood for supercells of the following widths. At 12, 36 and 96 Å, the softest phonons depended much on their interpolation, and λ was 0.95. At 16, 32 and 112 Å, some phonons came out imaginary between the calculated wavevectors, and λ was 0.85. At 20, 40 and 112 Å, some phonons came out imaginary between the calculated wavevectors, and λ was 0.87. At 24, 48 and 112 Å, some phonons came out imaginary between the calculated wavevectors. At 28, 56 and 112 Å, the softest phonons depended much on their interpolation, and λ was 1.07. No larger mesh was tried, by our limits on a calculation's memory and time.", "The run's numbers follow all the same. They may be far off.", "The DFT code relaxed the crystal again in PBEsol, where its volume is 2.3% smaller. Linear response gave its harmonic phonons and their coupling to the electrons, with spin–orbit coupling, on a mesh that stands for a supercell 28 Å wide. The electrons' smearing of 0.4 eV, with which the phonons were calculated, can hide a weak charge-density wave. For the sums over the Fermi surface, the phonons and their coupling were interpolated onto a much denser mesh.", "By the Boltzmann equation, phonons give a perfect crystal 11.9 μΩ cm at 300 K.", "Carriers, in PBEsol: a plasma energy of 9.66 eV, 0.46 states per eV per atom at the Fermi level, and a root mean square speed of 1.32 × 10⁶ m/s.", "Scattering: λ = 1.07, and λ_tr = 0.96 with each collision counted by how much it turns the current. Half of λ_tr comes from phonons under 4.8 meV. The lifetime, by Drude's formula, is 4.42 fs.", "In μΩ cm, the resistivity is 1207 λ_tr over the square of the plasma energy in eV, times 0.99 for how fully 300 K excites the phonons, and times 0.96 for the rest: the current favours the states that scatter least, and the bands change within kT of the Fermi level. With only the temperature and the phonons' excitation changed, as in Ziman's formula, it rises by 0.338% per K at 300 K, and falls to 2.78 μΩ cm at 77 K, where that formula errs high. Half of the resistivity at 77 K comes from phonons under 4.6 meV.", "The mean free path, weighted by the current, is 6.60 nm. A square wire 8 nm wide along an edge of the cubic cell would have 18.3 μΩ cm, if its walls scatter every electron diffusely. Wires in other directions may differ: in our two tests on cubic metals, they gave up to 7% more in NiAl, and about twice as much in ReO₃.", "By Drude's formula, the resistivity is scaled from the plasma energy on the Fermi surface's mesh to the converged one. The mean free path isn't scaled, and its change with the mesh isn't given. With an eighth of the points on the mesh for the Fermi surface, the resistivity comes out 1% higher, and the wire's differs by 1%. The full mesh's density of states is within 3% of the converged one. These numbers are from the run at 28, 56 and 112 Å. Plainly interpolated, some phonons would be imaginary, and only their correction on a finer mesh of k-points makes them real, so λ is rougher than usual.", "The remaining notes are on the crystal's structure and ground state.", "The crystal lies 43 meV per atom above another structure of this formula, a measured one (COD 1510301) in space group P6_3/mmc."], "on_the_method": {"known_error": "In our tests on 16 heavy metals it gave 0.6 to 1.3 times the measured resistivities, and typically 0.85 times. Those runs had passed the checks that this one failed."}}, "run_times": {"this_property": ["PBEsol single point (2 atoms, 6×6×6 k-mesh): 4 s on 4 vCPUs (Intel Xeon).", "PBEsol relaxation, 2 runs (2 atoms, 4 steps): 7 s (2,000 k-points) and 10 s (17×17×17 k-mesh) on 4 vCPUs (Intel Xeon).", "PBEsol+SOC DFPT electron–phonon coupling with its ground state, Boltzmann resistivity and Eliashberg equations (2 atoms, 9×9×9 k-mesh, 3×3×3 q-mesh, 24×24×24 fine k- and q-mesh): 5.0 min on 16 vCPUs (AMD EPYC).", "PBEsol+SOC DFPT electron–phonon coupling with its ground state, Boltzmann resistivity and Eliashberg equations, 3 runs (2 atoms, 28×28×28 fine k- and q-mesh): from 2.2 min (8×8×8 k-mesh, 4×4×4 q-mesh) to 10 min (14×14×14 k-mesh, 7×7×7 q-mesh) on 60 vCPUs (AMD EPYC), summing to 15 min.", "PBEsol+SOC DFPT electron–phonon coupling with its ground state, Boltzmann resistivity and Eliashberg equations, completed despite an imaginary phonon (2 atoms, 12×12×12 k-mesh, 6×6×6 q-mesh, 28×28×28 fine k- and q-mesh): 4.6 min on 60 vCPUs (AMD EPYC).", "Together these used 21 vCPU-hours."]}}